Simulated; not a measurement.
{"formula": "InVSbF6", "space_group": "P3", "property": "lattice thermal conductivity", "of": {"temperature_K": 300}, "method": {"name": "the phonons' Boltzmann equation by relaxation times, with three-phonon and isotope scattering but none by spins, and wave-like tunnelling between branches, on forces from r²SCAN+U+rVV10", "program": "The DFT code and phono3py 4.13, with our own scripts for the force constants", "known_error": "In our tests near 300 K, some in PBEsol, crystals that were too anharmonic for this method or had imaginary modes came out at 0.3 to 4 times the measured value."}, "notes": ["The crystal is taken as perfectly ordered, and any mixing of its elements on one kind of site, as in a solid solution, would usually lower the conductivity, and greatly if their masses differ widely.", "The forces are those of the ferromagnetic state that was calculated, at 0 K. Heat that the spins carry is left out, and so is their scattering of phonons. That scattering would lower the lattice's part, above all where the spins are disordered. In our test at 300 K, MnF₂, MnO and MnTe, and NiO and Fe₂O₃ with a U, came out at 0.7 to 1.4 times their measured conductivities, but Cr₂O₃ at 3.4 times.", "An element's sites are numbered in the order in which the structure lists them.", "The values leave out spin–orbit coupling.", "The remaining notes are on the crystal's structure and ground state.", "In our tests on five chlorides and bromides, the gap in r²SCAN with a U was up to 1.5 eV too narrow. We have tested no fluoride, whose gap may be several eV too narrow.", "With spin–orbit coupling a gap in r²SCAN+U+rVV10 is usually too narrow, so it needn't be nearer the real one than the gap without.", "r²SCAN+U+rVV10 can choose the wrong magnetic order, or give one to a crystal that really has none."], "caution": "Some of these results are doubtful; see the notes after them.", "structure": {"cell": {"a": 5.854, "c": 4.896}, "sites": [["In", "1a", 0, 0, 0], ["V", "1b", "1/3", "2/3", 0.5442], ["Sb", "1c", "2/3", "1/3", 0.4582], ["F", "3d", 0.0687, 0.7336, 0.3378], ["F", "3d", 0.4564, 0.0412, 0.7321]], "relaxed_in": "r²SCAN+U+rVV10 (U = 1 eV on V)", "starting_structure": "a calculated one from the Alexandria database"}, "values": {"conductivity_W_per_m_K": null}, "ground_state": {"method": "r²SCAN+U+rVV10", "program": "dft", "energy_above_hull_meV_per_atom": 248, "magnetic_order": "ferromagnetic", "kind_of_order_is_decided_in_this_method": false}, "notes_on_the_results": {"notes": ["The conductivity isn't settled, since the fitted force constants give imaginary phonons, among them one of 14i cm⁻¹ at L (in the Brillouin zone of P3), with 55% of its kinetic energy on F (42% on F1 and 13% on F2), 19% on V, 13% on Sb and 12% on In, so the crystal may be unstable at 0 K in this method, though the error from the fit or the k-points can be as large in a soft mode.", "With the imaginary modes simply left out, phono3py gives 0.74 W/(m K) at 300 K, as a mean over directions, with principal values from 0.44 to 0.89. That is by relaxation times and tunnelling, and without four-phonon scattering. It may be far off, and counts as no value. In our test in DFT, five real crystals with modes of up to 110i cm⁻¹ came out at 0.3 to 1.9 times their measured conductivities.", "Its harmonic spectrum, by frozen waves, leaves it unsettled whether any mode is imaginary. The lowest came out at 12i cm⁻¹ at L.", "The remaining notes are on the crystal's structure and ground state.", "The magnetic order is undecided, since the lowest states are too close to rank with confidence.", "The gap depends on the order: in r²SCAN+U+rVV10 and on the same k-points, another state, with opposed spins and no net moment, has a gap that is 0.11 eV wider."]}, "run_times": {"this_property": ["Drawing of randomly displaced supercells: 2 s on 4 vCPUs (AMD EPYC).", "r²SCAN+U+rVV10 single point, 162 runs (spin-polarised): from 10 s (45 atoms, 9 k-points) to 76 s (36 atoms, 18 k-points) on 16 vCPUs, summing to 53 min.", "PBEsol+U single point (9 atoms, 80 k-points, spin-polarised): 10 s on 4 vCPUs (AMD EPYC).", "PBEsol+U relaxation, 2 runs (9 atoms, spin-polarised): 14 s (4×4×4 k-mesh, 2 steps) and 30 s (80 k-points, 11 steps) on 4 vCPUs (AMD EPYC).", "PBEsol+U relaxation (9 atoms, 300 k-points, spin-polarised, 2 steps): 10 s on 16 vCPUs (AMD EPYC).", "PBEsol+U single point with band energies (9 atoms, 300 k-points, bands at 92 k-points, spin-polarised): 15 s on 16 vCPUs (AMD EPYC).", "PBEsol+U single point with band energies, 2 runs (9 atoms, 300 k-points, spin-polarised): 38 s (bands at 47 k-points) and 53 s (bands at 42 k-points) on 4 vCPUs (AMD EPYC).", "PBEsol+U DFPT permittivity and Born charges with their ground state (9 atoms, 5×5×5 k-mesh, further k-points of its own for the field's response, spin-polarised): 26 s on 16 vCPUs (AMD EPYC).", "phono3py, harmonic phonons, after a fit of force constants to given forces (9 atoms, 891 q-points): 46 s on 16 vCPUs (AMD EPYC).", "phono3py, phonon Boltzmann transport by relaxation times with three-phonon scattering, after a fit of force constants to given forces (9 atoms, 891 q-points): 2.3 min on 16 vCPUs (AMD EPYC).", "Together these used 15 vCPU-hours."]}}